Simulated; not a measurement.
{"material": "amorphous Si₅₉N₃₆H₅ at 2.569 g/cm³", "nominal_atomic_percent": {"H": 5.0, "N": 36.0, "Si": 59.0}, "how_its_cells_were_made": "Learned potentials (NEPs) cooled 6 melts of about 103 atoms (starting temperature 3300 to 3900 K) at 7.7 to 34 K/ps, at the stated density. Of several coolings of each, the amorphous one of lowest energy was annealed by the learned potential PET-MAD. The amorphous ones were 6 from NEP89. VASP, in r²SCAN+rVV10 without spin, then relaxed each glass's atoms at 0 K. Springs hindered gas molecules from forming while it was hot. The density is an input. So fast a quench leaves far more dangling bonds than a real film has, and the composition may really crystallise or unmix.", "cell": "Number 6 of 6. One cell's values scatter about the glass's.", "atoms_in_the_cell": {"H": 5, "N": 37, "Si": 61}, "structure": {"method": "A learned potential's quench, last relaxed in r²SCAN+rVV10 by our DFT code.", "cubic_cell_side_angstrom": 11.307, "positions_angstrom": {"H": [[2.66, 1.89, 6.36], [10.89, 7.8, 3.27], [2.21, 7.15, 1.98], [6.54, 3.76, 6.62], [4.37, 0.66, 3.23]], "N": [[3.63, 2.75, 8.58], [2.66, 4.6, 1.74], [4.45, 5.39, 3.91], [10.11, 9.69, 2.5], [7.72, 6.04, 6.84], [9.04, 4.5, 1.81], [8.37, 2.35, 3.23], [3.08, 8.02, 4.92], [6.38, 7.63, 0.17], [6.01, 7.47, 5.06], [9.81, 7.98, 6.88], [3.28, 4.48, 6.51], [2.85, 9.68, 2.48], [10.23, 4.43, 4.19], [7.16, 3.05, 0.52], [1.17, 6.27, 6.86], [0.15, 5.58, 1.84], [10.47, 3.98, 10.76], [3.27, 1.91, 1.43], [4.86, 7.78, 2.61], [0.8, 3.26, 5.79], [8.21, 3.33, 9.13], [7.38, 4.66, 4.33], [3.01, 2.9, 3.95], [7.99, 7.64, 9.05], [10.8, 7.16, 4.07], [8.14, 5.58, 10.8], [5.66, 2.9, 2.87], [10.0, 5.69, 8.59], [1.62, 5.31, 4.29], [0.39, 2.83, 1.64], [7.56, 8.14, 2.73], [1.87, 3.12, 10.71], [9.14, 3.55, 6.46], [6.47, 5.49, 1.91], [9.01, 8.34, 0.31], [1.08, 4.17, 8.62]], "Si": [[4.79, 10.85, 4.41], [0.01, 1.27, 2.34], [7.1, 2.09, 2.04], [10.07, 10.28, 4.16], [10.56, 8.91, 10.84], [10.44, 3.18, 5.36], [9.74, 10.65, 9.43], [3.53, 0.7, 0.17], [5.15, 1.07, 6.18], [3.8, 2.88, 6.9], [2.06, 3.11, 1.08], [2.94, 4.62, 3.46], [7.33, 0.84, 6.87], [7.34, 11.15, 1.27], [6.31, 7.23, 1.84], [7.46, 8.28, 4.48], [4.51, 7.16, 4.19], [2.55, 7.53, 6.6], [11.1, 10.51, 1.22], [1.65, 4.83, 5.98], [1.79, 6.7, 10.22], [5.31, 10.47, 0.41], [0.05, 5.62, 3.59], [6.14, 6.84, 6.7], [2.7, 3.97, 9.41], [8.87, 2.41, 7.77], [7.61, 4.69, 0.86], [5.14, 8.42, 10.45], [0.98, 11.2, 4.81], [3.99, 5.8, 9.75], [6.58, 10.63, 8.47], [4.13, 2.14, 2.87], [1.85, 2.1, 5.0], [2.12, 10.17, 0.92], [0.49, 5.8, 8.45], [7.09, 2.38, 10.19], [7.93, 7.31, 10.73], [4.55, 1.57, 9.5], [9.75, 8.03, 5.13], [9.19, 4.66, 9.78], [8.09, 10.41, 5.55], [4.56, 9.46, 2.31], [0.38, 3.12, 9.83], [7.7, 4.5, 6.06], [8.74, 4.07, 3.42], [4.07, 5.9, 7.38], [8.6, 9.16, 1.77], [2.41, 9.6, 8.07], [9.66, 1.39, 3.94], [10.62, 4.2, 1.17], [2.72, 9.68, 4.23], [4.34, 11.06, 7.98], [5.93, 4.61, 3.33], [7.77, 0.16, 10.31], [9.74, 9.74, 7.24], [10.84, 1.24, 8.59], [2.7, 8.78, 10.35], [1.71, 6.0, 1.19], [6.5, 8.38, 8.47], [8.92, 6.83, 7.83], [0.54, 10.89, 7.15]]}}, "density": {"method": "It's an input.", "g_per_cm3": 2.57}, "pressure": {"method": "The static pressure at that density, in r²SCAN+rVV10 by our DFT code.", "known_error": "It was within 1.5 GPa of VASP's in 19 films. It depends on the quench, and isn't a prediction of a deposited film's stress.", "gpa": -2.5}, "thermal_conductivity": {"method": "Calculated by the harmonic theory of Allen and Feldman, in r²SCAN+rVV10 without spin, by our plane-wave PAW DFT code. That relaxed the cell's atoms again at its volume, to 0.003 eV/Å, and found its force constants by perturbation theory, at 500 eV and the k-point (¼, ¼, ¼). They were interpolated to 4×4×4 wavevectors. The long-ranged forces of the Born charges are left out in this cell, where the filled and empty levels at that k-point, which may be a defect's, lie within 0.5 eV, and the levels there are smeared by 0.05 eV. A mode's diffusivity sums its couplings to the others by the heat flux, and we gave that sum's delta function a Gaussian's standard deviation of 1.4 meV, which is four spacings of the lower half of the modes. The modes have Bose–Einstein statistics, and the structure is frozen at every temperature. Anharmonicity, the long free paths of sound waves, any electrons' heat and a film's interfaces are left out.", "known_error": "It failed its check, and can read far too low. For 17 films of silicon nitride, silicon and carbon at room temperature, it gave a median 0.7 of the measured value, and 0.4 to 1.0 for eight in ten. It told them apart no better than one constant does. Hydrogenated silicon came out at a third of the measured value, and a bulk diamond-like carbon at under a tenth. Three carbon films read 0.8 to 1.5 at room temperature, and 0.4 to 0.9 at 100 K.", "cautions": ["Some of these results are doubtful; see the notes after them."], "at_300_k_w_per_m_k": 0.906, "along_x_y_and_z_at_300_k_w_per_m_k": [0.864, 0.835, 1.02], "by_temperature_w_per_m_k": {"100 K": 0.425, "150 K": 0.625, "200 K": 0.758, "250 K": 0.846, "300 K": 0.906, "400 K": 0.98, "500 K": 1.02, "600 K": 1.04}, "notes_on_the_results": {"cautions": ["In this cell, halving or doubling the Gaussian changes the value at 100 K by 14%."]}}, "run_times": ["r²SCAN+rVV10 relaxation, perturbation theory and Allen–Feldman sums in our DFT code (103 atoms): 654 s on 16 vCPUs (AMD EPYC)."]}